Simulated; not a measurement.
{"material": "amorphous Si₂₀Sb₈Te₇₂", "family": "chalcogenide glasses", "design": {"Ge": 0, "As": 0, "Sb": 8, "Si": 20, "Ga": 0, "chalcogens": {"Te": 100}}, "nominal_atomic_percent": {"Si": 20, "Sb": 8, "Te": 72.0}, "method": "One small cell of this glass, which a learned potential quenched from the melt. r²SCAN-D3 in the DFT code relaxed the atoms without spin, in a cell whose volume the potential had set, and HSE06 was run on the result. A gap lies between a cell's highest filled and lowest empty levels at Γ. The gap without tail states leaves about four orbitals per hundred atoms out of each band. The formation energy is from the elements' crystals, with no correction. The quench is many orders of magnitude faster than any real melt's, and the glass has no hydrogen or pores, so a deposited film may be denser or lighter. This composition may crystallise or unmix when it is really melted. In tests r²SCAN-D3 lowered the potential's resting cells by 20 to 75 meV/atom, so the potential's structures are approximate. No glass with Sb and without Ge was compared with measurements. In such selenides this potential has given Sb four Se at 2.72 Å, where measured Ge–Ga–Sb–Se glasses have three at 2.58 Å, so this network may be its artefact.", "check_against_measurements": "None of these values has been checked against measurements.", "atoms_in_the_cell": {"Sb": 6, "Si": 16, "Te": 58}, "shows_crystalline_order": false, "formation_energy_ev_per_atom": 0.029, "r2scan_gap_ev": 0.316, "r2scan_gap_without_tail_states_ev": 1.17, "hse06_gap_ev": 0.476, "hse06_gap_without_tail_states_ev": 1.546, "relaxation": {"converged": true, "steps": 9, "energy_change_ev": -1.715, "largest_force_left_ev_per_angstrom": 0.048}, "structure_from_the_learned_potential": {"cubic_cell_side_angstrom": 14.288, "positions_angstrom": {"Sb": [[6.544, 4.066, 7.715], [5.227, 4.36, 13.77], [8.703, 14.288, 3.931], [11.219, 9.005, 8.825], [2.27, 5.396, 7.815], [6.722, 6.354, 3.136]], "Si": [[1.302, 4.275, 13.438], [3.837, 9.536, 3.803], [0.588, 1.752, 8.384], [14.242, 3.036, 10.284], [13.478, 4.287, 1.486], [6.223, 10.266, 11.364], [3.505, 10.979, 9.193], [14.101, 11.785, 9.793], [1.347, 11.248, 1.257], [10.223, 5.154, 2.855], [9.303, 10.292, 11.993], [9.413, 6.649, 6.579], [12.979, 0.548, 7.7], [4.948, 14.198, 2.561], [1.682, 12.262, 8.478], [3.504, 11.327, 5.371]], "Te": [[12.12, 9.364, 1.372], [7.447, 6.933, 8.091], [6.972, 0.025, 13.555], [1.227, 2.045, 12.241], [8.388, 0.126, 8.082], [11.289, 2.005, 4.853], [3.087, 5.639, 12.352], [13.995, 10.496, 3.066], [3.769, 10.494, 1.469], [10.543, 8.166, 11.656], [2.879, 8.602, 9.799], [5.399, 7.938, 10.852], [13.137, 14.24, 5.265], [13.328, 5.418, 13.516], [6.813, 12.521, 2.636], [0.935, 3.302, 6.412], [9.072, 7.019, 1.615], [9.81, 10.673, 2.198], [9.479, 0.053, 12.288], [9.034, 4.588, 5.101], [11.981, 12.901, 8.989], [0.45, 12.662, 12.07], [7.395, 5.229, 12.14], [9.59, 8.801, 5.211], [0.914, 7.509, 6.097], [11.777, 2.672, 10.658], [4.902, 6.724, 1.029], [5.187, 11.062, 7.276], [11.356, 2.505, 7.831], [7.355, 10.063, 13.599], [11.467, 6.309, 7.989], [12.071, 9.718, 5.94], [12.342, 2.007, 1.422], [13.922, 9.255, 9.644], [10.78, 13.246, 2.301], [1.141, 13.784, 1.24], [9.106, 12.567, 6.141], [8.113, 10.964, 9.853], [2.392, 7.423, 3.815], [6.279, 8.95, 4.201], [6.401, 1.286, 6.609], [7.94, 2.935, 10.641], [2.65, 0.313, 8.665], [12.641, 5.697, 3.401], [5.909, 2.306, 2.707], [4.224, 3.659, 9.303], [0.259, 5.535, 9.932], [3.883, 2.868, 4.542], [5.685, 1.538, 11.55], [9.821, 3.159, 1.297], [3.438, 13.766, 4.554], [4.444, 12.028, 11.288], [3.737, 14.257, 0.315], [1.094, 11.324, 6.206], [0.696, 10.219, 13.319], [1.674, 3.852, 1.613], [4.811, 5.25, 5.641], [10.896, 12.051, 12.833]]}}, "structure_relaxed_by_dft": {"cubic_cell_side_angstrom": 14.288, "positions_angstrom": {"Sb": [[6.49, 4.156, 7.833], [4.878, 4.35, 13.94], [8.991, 0.335, 3.841], [11.164, 8.698, 9.065], [2.254, 5.282, 7.876], [6.646, 6.48, 3.06]], "Si": [[1.218, 4.327, 13.43], [3.889, 9.658, 3.937], [0.604, 1.599, 8.375], [14.262, 2.837, 10.3], [13.33, 4.309, 1.283], [6.146, 10.138, 11.333], [3.467, 10.895, 9.22], [14.062, 11.743, 9.882], [1.427, 11.211, 1.225], [10.15, 5.211, 2.745], [9.223, 10.241, 11.961], [9.591, 6.458, 6.595], [12.991, 0.438, 7.609], [5.095, 0.1, 2.652], [1.663, 12.236, 8.575], [3.596, 11.455, 5.475]], "Te": [[12.159, 9.751, 0.917], [7.515, 6.994, 7.913], [6.895, 14.164, 13.454], [1.405, 2.089, 12.24], [8.05, 14.17, 7.949], [11.396, 2.056, 4.804], [2.913, 5.939, 12.574], [14.025, 10.348, 2.884], [3.824, 10.5, 1.564], [10.354, 8.015, 11.745], [2.776, 8.516, 9.693], [5.307, 7.847, 10.664], [13.307, 0.039, 5.156], [13.313, 5.574, 13.381], [6.975, 12.822, 2.347], [0.953, 3.195, 6.433], [8.979, 7.109, 1.562], [9.94, 10.704, 2.211], [9.478, 0.125, 12.411], [9.071, 4.497, 4.991], [11.997, 12.698, 8.809], [0.391, 12.707, 12.166], [7.191, 5.22, 12.612], [10.085, 8.487, 5.105], [0.42, 7.501, 6.11], [11.87, 2.289, 10.788], [4.69, 6.77, 1.057], [5.198, 11.033, 7.386], [11.302, 2.32, 7.87], [7.286, 9.995, 13.568], [11.556, 6.005, 8.154], [12.521, 9.336, 6.067], [12.173, 2.078, 0.97], [13.838, 9.22, 10.006], [10.908, 13.335, 2.233], [1.186, 13.699, 1.513], [9.451, 12.816, 5.979], [8.049, 10.843, 9.805], [2.256, 7.631, 4.041], [6.359, 9.098, 4.116], [6.23, 1.253, 6.555], [7.813, 3.049, 10.931], [2.698, 0.238, 8.777], [12.556, 5.684, 3.231], [5.982, 2.509, 2.771], [4.219, 4.002, 9.503], [0.259, 5.324, 9.939], [3.847, 3.172, 4.567], [5.836, 1.172, 11.148], [9.808, 3.471, 0.908], [3.683, 13.946, 4.765], [4.338, 11.88, 11.368], [3.621, 0.224, 0.542], [1.174, 11.504, 6.209], [1.004, 10.221, 13.23], [1.468, 3.789, 1.618], [4.938, 5.391, 5.77], [10.831, 12.004, 12.718]]}}, "run_times": ["a learned potential's quench at 0.5 K/ps in LAMMPS, 4 melts to a run, 4 runs (400 atoms): 8,549 to 8,586 s each on 4 vCPUs (AMD EPYC).", "a learned potential's quench of 6 small cells in LAMMPS (79 atoms): 295 s on 4 vCPUs (AMD EPYC).", "r²SCAN-D3 relaxation, 6 runs (79 to 83 atoms): 109 to 739 s each on 16 vCPUs (AMD EPYC, Intel Xeon).", "r²SCAN-D3 single point, 6 runs (79 to 83 atoms): 10 to 18 s each on 16 vCPUs (AMD EPYC, Intel Xeon).", "HSE06 single point, 6 runs (79 to 83 atoms): 28 to 104 s each on 16 vCPUs (AMD EPYC, Intel Xeon)."]}